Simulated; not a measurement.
{"formula": "Cd2UO5", "space_group": "C2/c", "property": "spin–orbit splittings at the band edges", "method": {"name": "r²SCAN with spin–orbit coupling", "program": "dft", "known_error": "In our tests on 11 semiconductors with no atom heavier than tellurium, r²SCAN's split-off energies were typically 5% under the measured ones (in Carrier and Wei, arXiv:cond-mat/0403409), while its gaps are usually too narrow, and its spin splittings have had only one test against measurement (Sakano et al., arXiv:1205.3005)."}, "notes": ["The bands, and so the gap, were made self-consistent with spin–orbit coupling, with no atom moved.", "The crystal has an inversion, which with time reversal keeps every level twofold, so no band's spins are split.", "Coordinates of k are in the reciprocal axes of the conventional cell.", "The remaining notes are on the crystal's structure and ground state.", "Where empty 5f levels set the gap, that in r²SCAN can be far narrower than a hybrid functional's, and we haven't tested it against measurement.", "With spin–orbit coupling a gap in r²SCAN is usually too narrow, so it needn't be nearer the real one than the gap without."], "structure": {"cell": {"a": 11.642, "b": 5.368, "c": 8.045, "beta": 111.25}, "sites": [["Cd", "8f", 0.1503, 0.4813, 0.2776], ["U", "4a", 0, 0, 0], ["O", "4e", 0, 0.1943, 0.25], ["O", "8f", 0.0906, 0.2954, 0.9681], ["O", "8f", 0.1656, 0.1723, 0.6377]], "relaxed_in": "r²SCAN", "starting_structure": "a calculated one from the Materials Project"}, "values": {"r²SCAN_gap_without_the_coupling_eV": 2.26, "r²SCAN_gap_with_the_coupling_eV": 1.98, "valence_top_at": "zone-boundary point k = (0.5, 0.5, 0)", "conduction_bottom_at": "zone-boundary point k = (0.5, 0.5, 0)", "valence_spin_splitting_meV": 0, "valence_spin_splitting_coefficient_α_eV_Å": 0, "conduction_spin_splitting_meV": 0, "conduction_spin_splitting_coefficient_α_eV_Å": 0}, "ground_state": {"method": "r²SCAN", "program": "dft", "energy_above_hull_meV_per_atom": 22, "magnetic_order": "none"}, "notes_on_the_results": {"notes": ["Without the coupling, the valence edge at the zone-boundary point k = (0.5, 0.5, 0) has three levels within 392 meV. With it, the second pair of levels there lies 320 meV lower than the first, and the third 562 meV lower. The closest fit to one threefold level has a split-off energy of 303 meV. That doesn't count as a value, since levels so far apart may be unrelated, and fit by chance.", "Without the coupling, the conduction edge isn't a threefold level that lies clear of the other bands, so it gets no split-off energy."]}, "run_times": {"this_property": ["r²SCAN+SOC single point with band energies (16 atoms, 45 k-points, with a search for the band edges over many further k-points): 3.6 min on 16 vCPUs (AMD EPYC)."]}}